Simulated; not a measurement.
{"formula": "AgV2O6H", "space_group": "C2/c", "property": "spin–orbit splittings at the band edges", "method": {"name": "r²SCAN with spin–orbit coupling", "program": "dft", "known_error": "In our tests on 11 semiconductors with no atom heavier than tellurium, r²SCAN's split-off energies were typically 5% under the measured ones (in Carrier and Wei, arXiv:cond-mat/0403409), while its gaps are usually too narrow, and its spin splittings have had only one test against measurement (Sakano et al., arXiv:1205.3005)."}, "notes": ["The bands, and so the gap, were made self-consistent with spin–orbit coupling, with no atom moved.", "The crystal has an inversion, which with time reversal keeps every level twofold, so no band's spins are split.", "Coordinates of k are in the reciprocal axes of the conventional cell.", "The remaining notes are on the crystal's structure and ground state.", "r²SCAN puts Cu's and Ag's filled d levels too high, so such a compound's gap is typically 0.8 to 1.5 eV too narrow, and can close."], "values": {"r²SCAN_gap_without_the_coupling_eV": 1.97, "r²SCAN_gap_with_the_coupling_eV": 1.94, "valence_top_at": "zone-boundary point k = (1, 0, 0)", "conduction_bottom_at": "near k = (0.67, 0, −0.4)", "valence_spin_splitting_meV": 0, "valence_spin_splitting_coefficient_α_eV_Å": 0, "conduction_spin_splitting_meV": 0, "conduction_spin_splitting_coefficient_α_eV_Å": 0}, "structure": {"cell": {"a": 10.744, "b": 9.647, "c": 5.763, "beta": 106.9}, "sites": [["Ag", "4e", 0, 0.1528, 0.25], ["V", "8f", 0.2402, 0.4092, 0.2247], ["O", "8f", 0.0936, 0.101, 0.6794], ["O", "8f", 0.1754, 0.2558, 0.1905], ["O", "8f", 0.1878, 0.502, 0.9488], ["H", "4e", 0, 0.8864, 0.25]], "relaxed_in": "r²SCAN", "starting_structure": "a calculated one from the Alexandria database"}, "ground_state": {"method": "r²SCAN", "program": "dft", "energy_above_hull_meV_per_atom": 56, "magnetic_order": "none"}, "notes_on_the_results": {"notes": ["Without the coupling, neither edge is a threefold level that lies clear of the other bands, so no split-off energy is given."]}, "run_times": {"this_property": ["r²SCAN+SOC single point with band energies (20 atoms, 36 k-points, with a search for the band edges over many further k-points): 13 s on 16 vCPUs (Intel Xeon)."]}}